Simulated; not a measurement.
{"material": "amorphous SiO₂/largely crystalline HfO₂ with an oxide layer of 75% V and 25% Zr", "family": "dipole layers between amorphous silica and largely crystalline hafnia", "design": {"dopant": "Zr", "codopant": "V", "share": 75}, "added_cations_1e14_per_cm2": {"V": 5.44, "Zr": 1.81}, "method": "Learned potentials made this structure. NEP89 quenched the two films, and PET-MAD relaxed them, and then, with every mass set to 25 u, melted the middle of the stack at 5000 K, held it at 3200 K for 4.5 ps, cooled it to 1400 K in 9 ps and then to 100 K, and relaxed it. r²SCAN at 500 eV (PAW, Γ point, dipole correction) then relaxed it for up to 12 steps, towards 0.12 eV/Å. Atoms tagged 0 stayed where the potentials put them, and those tagged 2 moved as one body. The undoped stacks' and crystalline oxides' values were calculated beforehand in the DFT code, with the same PAW files. A threshold shift is the vacuum step of a blank, which is the same stack with a layer of HfO₂, less this stack's.", "check_against_measurements": "This method missed its check: for six elements, differences between mean shifts were 0.32 V off, where 0.25 was allowed and predicting no change gives 0.44. That supports a large change's direction, and not its size. The other quantities are unchecked. No measured shift was compared for V. No measured shift was compared for Zr.", "limits": "There is no silicon channel, gate metal or fixed charge, and the layer was put at the interface by hand. The potentials have no explicit long-range electrostatics. PET-MAD's energies favour large dipoles more than r²SCAN's do, so it probably exaggerates differences between layers. The slab's free faces can set its gap. The melt's height is fixed by an assumed volume for each oxide, which the added thickness mostly repeats.", "note": "This is one small glass. Its step scatters from glass to glass by 0.6 to 1.2 V, depending on the layer, so only the mean of many is a prediction. A state's shares are as the DFT code divides it among the atoms, and another division would give other shares.", "zero_of_the_shifts": "The blank only adds HfO₂ to HfO₂, which should shift nothing, yet its vacuum step lies 0.26 ± 0.05 V from that of the stack with no layer, for an unknown cause. So the zero of these shifts is unsure by about that much, and those from the blank were mostly more negative than the measured ones. This layer's mean shift is negative from the blank and positive from the stack with no layer, so the calculation doesn't show which way it moves a threshold.", "threshold_shift_of_all_cells_V": {"mean": -0.141, "standard_error": 0.065, "cells": 125, "mean_from_the_stack_with_no_layer": 0.126}, "r2SCAN": {"vacuum_step_hafnia_less_silica_eV": -0.894, "slab_gap_eV": 2.03, "highest_filled_state_shares": {"Si": 0.0, "O": 0.95, "Hf": 0.04, "V": 0.0, "Zr": 0.0}, "lowest_empty_state_shares": {"Si": 0.02, "O": 0.25, "Hf": 0.0, "V": 0.73, "Zr": 0.0}, "threshold_shift_V": -0.885, "largest_force_left_eV_per_angstrom": 0.078, "dopants": {"V": {"effective_coordination_number": 3.81, "oxygen_bond_angstrom": 1.715, "share_of_its_oxygens_on_Si": 0.1, "share_of_its_oxygens_on_Hf": 0.4}, "Zr": {"effective_coordination_number": 6.55, "oxygen_bond_angstrom": 2.138, "share_of_its_oxygens_on_Si": 0.0, "share_of_its_oxygens_on_Hf": 0.86}}, "Si_O_Si_bridges": 47, "oxygens_on_one_Si": 2, "O_O_bonds": 0}, "structure_from_the_learned_potentials": {"cell_angstrom": [10.5, 10.5, 30.0], "elements": "Si O O Si O O O O O O O O O O Si O O O O Si O Si O Si O O O Si O O Si O Si Si O O O O O Si O O Si Si Si Si Si O O O O O O Si Si O O O Si Si Si Si O O O O O O Si Si O O O O O Hf O O Hf Hf O O O Hf Hf O Hf O Hf O O Hf O O O O O O O O O O Hf Hf O Hf O Hf Hf Hf O O Hf O O O O O O O O Hf O O O O O O Hf O O Hf O Hf Hf O Hf O Hf Hf Hf O O O V O O O O V O Zr V O O O V O Zr O O O O O O O V O V O O", "tags": "011000001100101101111111010100100110011011101011111001101100001100000110122221121212221222111222221221211121111121112211121121211222111122212122111111111111111111111111111", "positions_angstrom": [[5.218, 5.362, 8.039], [1.362, 6.252, 11.6], [8.067, 3.921, 9.348], [4.324, 3.213, 6.15], [1.137, 1.319, 5.966], [6.629, 0.207, 6.169], [0.399, 10.289, 8.12], [4.559, 6.758, 7.48], [2.544, 4.596, 9.838], [2.438, 1.372, 12.708], [2.836, 3.386, 5.508], [2.194, 7.564, 6.696], [0.879, 8.145, 9.924], [7.838, 1.337, 8.286], [1.573, 3.373, 9.348], [9.557, 6.152, 10.118], [4.456, 1.588, 6.279], [9.122, 9.34, 9.901], [6.51, 6.57, 11.388], [9.158, 1.617, 12.1], [5.392, 5.202, 9.606], [4.423, 9.803, 9.495], [3.727, 0.341, 10.52], [6.292, 2.454, 11.927], [0.028, 6.51, 5.548], [9.411, 0.04, 12.354], [10.154, 7.907, 7.701], [0.167, 7.062, 10.923], [5.563, 3.87, 5.274], [4.366, 4.037, 7.573], [1.489, 2.487, 12.057], [4.326, 9.26, 6.328], [7.028, 4.199, 5.976], [9.382, 4.863, 9.143], [9.841, 7.935, 12.012], [3.38, 8.829, 8.692], [7.637, 2.713, 6.184], [5.327, 8.803, 10.432], [5.077, 1.544, 12.472], [1.472, 2.885, 6.245], [3.98, 5.742, 11.72], [7.422, 9.017, 11.914], [6.134, 8.114, 11.656], [0.607, 7.782, 6.378], [2.515, 5.155, 11.381], [0.201, 0.11, 6.499], [8.971, 9.218, 11.54], [5.969, 4.048, 12.034], [10.464, 2.418, 12.61], [5.288, 10.205, 14.707], [9.386, 7.139, 18.808], [1.792, 2.91, 7.836], [9.182, 0.542, 6.188], [5.469, 5.349, 11.198], [7.874, 2.31, 9.555], [9.522, 5.233, 7.597], [6.479, 2.107, 10.358], [1.641, 2.194, 10.45], [10.381, 8.952, 8.933], [7.81, 1.194, 6.684], [5.103, 0.162, 6.72], [3.623, 8.076, 7.267], [0.083, 3.901, 9.532], [9.066, 1.784, 10.497], [5.194, 0.178, 8.328], [0.514, 9.245, 5.664], [6.644, 5.122, 7.271], [0.252, 3.848, 5.772], [9.777, 5.136, 6.01], [3.752, 0.667, 12.11], [2.132, 3.933, 12.35], [8.309, 4.967, 5.288], [0.327, 4.63, 21.07], [5.51, 8.486, 22.901], [5.512, 5.767, 22.717], [2.014, 7.021, 24.298], [2.013, 5.768, 22.717], [3.0, 6.038, 16.63], [9.052, 6.029, 20.625], [5.508, 1.766, 24.29], [5.133, 8.003, 15.823], [3.758, 0.473, 24.655], [3.744, 9.87, 20.983], [7.259, 9.603, 23.187], [0.261, 4.358, 23.204], [2.008, 3.241, 22.908], [1.996, 0.79, 20.587], [7.257, 2.913, 24.724], [9.007, 1.766, 24.292], [9.01, 3.244, 22.911], [7.19, 0.228, 17.002], [5.454, 5.982, 20.555], [7.279, 9.839, 20.999], [7.259, 8.167, 24.72], [2.004, 0.517, 22.703], [9.014, 5.772, 22.723], [9.007, 0.519, 22.704], [2.012, 8.488, 22.9], [7.262, 4.673, 21.043], [0.258, 2.912, 24.726], [5.508, 0.515, 22.703], [8.617, 2.308, 15.831], [3.76, 4.356, 23.197], [3.788, 3.277, 19.317], [1.891, 9.873, 19.175], [7.321, 3.937, 15.643], [3.762, 8.169, 24.719], [9.442, 5.675, 17.204], [7.292, 8.633, 19.04], [0.397, 3.4, 19.368], [7.347, 1.878, 20.768], [3.789, 4.628, 21.063], [5.511, 7.019, 24.299], [4.393, 0.657, 17.036], [0.406, 4.26, 17.332], [0.224, 7.186, 20.991], [7.257, 0.471, 24.659], [3.764, 5.724, 24.672], [7.222, 7.14, 20.378], [9.004, 9.725, 19.078], [1.995, 2.148, 19.075], [3.761, 9.604, 23.183], [3.8, 1.85, 20.803], [5.861, 5.426, 15.962], [7.261, 5.724, 24.677], [2.822, 8.653, 17.152], [9.011, 8.49, 22.909], [0.195, 9.863, 21.075], [8.986, 0.688, 20.572], [5.511, 3.24, 22.905], [0.268, 5.725, 24.68], [2.007, 1.766, 24.291], [8.744, 5.293, 15.414], [5.547, 0.692, 20.544], [0.292, 8.556, 19.484], [1.99, 4.004, 15.135], [0.262, 9.606, 23.185], [0.256, 0.471, 24.66], [9.013, 7.023, 24.305], [2.048, 6.012, 20.644], [7.26, 4.358, 23.202], [0.154, 1.889, 20.759], [3.758, 2.913, 24.72], [0.265, 8.169, 24.719], [5.783, 6.869, 16.844], [2.093, 4.637, 19.199], [1.912, 7.358, 19.134], [5.473, 4.598, 19.135], [5.896, 2.383, 15.564], [4.366, 8.821, 14.178], [3.671, 9.734, 12.859], [3.617, 8.64, 19.25], [2.186, 4.379, 16.65], [5.579, 2.114, 19.027], [3.419, 3.404, 17.248], [7.662, 4.241, 17.489], [2.169, 7.479, 16.207], [7.374, 7.424, 17.256], [7.187, 3.412, 19.349], [5.101, 7.145, 18.512], [9.16, 4.62, 19.222], [10.025, 0.22, 16.67], [9.019, 1.987, 18.694], [7.722, 2.18, 12.71], [5.541, 9.657, 19.121], [3.826, 7.19, 20.751], [8.786, 1.132, 17.047], [5.365, 7.922, 13.101], [5.676, 0.779, 16.117], [2.849, 7.988, 14.592], [0.51, 7.074, 16.486]]}, "structure_after_r2SCAN": {"cell_angstrom": [10.5, 10.5, 30.0], "elements": "Si O O Si O O O O O O O O O O Si O O O O Si O Si O Si O O O Si O O Si O Si Si O O O O O Si O O Si Si Si Si Si O O O O O O Si Si O O O Si Si Si Si O O O O O O Si Si O O O O O Hf O O Hf Hf O O O Hf Hf O Hf O Hf O O Hf O O O O O O O O O O Hf Hf O Hf O Hf Hf Hf O O Hf O O O O O O O O Hf O O O O O O Hf O O Hf O Hf Hf O Hf O Hf Hf Hf O O O V O O O O V O Zr V O O O V O Zr O O O O O O O V O V O O", "tags": "011000001100101101111111010100100110011011101011111001101100001100000110122221121212221222111222221221211121111121112211121121211222111122212122111111111111111111111111111", "positions_angstrom": [[5.218, 5.362, 8.039], [1.391, 6.246, 11.589], [8.09, 3.911, 9.351], [4.324, 3.213, 6.15], [1.137, 1.319, 5.966], [6.629, 0.207, 6.169], [0.399, 10.289, 8.12], [4.559, 6.758, 7.48], [2.569, 4.596, 9.835], [2.476, 1.344, 12.706], [2.836, 3.386, 5.508], [2.194, 7.564, 6.696], [0.89, 8.148, 9.916], [7.838, 1.337, 8.286], [1.597, 3.374, 9.352], [9.582, 6.149, 10.111], [4.456, 1.588, 6.279], [9.131, 9.334, 9.902], [6.574, 6.566, 11.348], [9.215, 1.612, 12.078], [5.407, 5.195, 9.598], [4.448, 9.781, 9.507], [3.805, 0.258, 10.626], [6.353, 2.478, 11.943], [0.028, 6.51, 5.548], [9.46, 0.035, 12.344], [10.154, 7.907, 7.701], [0.192, 7.056, 10.917], [5.563, 3.87, 5.274], [4.366, 4.037, 7.573], [1.555, 2.472, 12.054], [4.326, 9.26, 6.328], [7.028, 4.199, 5.976], [9.404, 4.854, 9.145], [9.864, 7.925, 12.009], [3.38, 8.829, 8.692], [7.637, 2.713, 6.184], [5.382, 8.751, 10.378], [5.124, 1.618, 12.514], [1.472, 2.885, 6.245], [4.019, 5.745, 11.709], [7.45, 9.034, 11.896], [6.182, 8.105, 11.628], [0.607, 7.782, 6.378], [2.554, 5.152, 11.38], [0.201, 0.11, 6.499], [9.0, 9.213, 11.542], [6.04, 4.069, 12.004], [10.522, 2.412, 12.583], [5.781, 10.119, 14.8], [9.824, 7.049, 19.015], [1.792, 2.91, 7.836], [9.182, 0.542, 6.188], [5.511, 5.36, 11.188], [7.898, 2.3, 9.56], [9.522, 5.233, 7.597], [6.519, 2.087, 10.38], [1.702, 2.191, 10.444], [10.381, 8.952, 8.933], [7.81, 1.194, 6.684], [5.103, 0.162, 6.72], [3.623, 8.076, 7.267], [0.107, 3.897, 9.537], [9.109, 1.768, 10.477], [5.194, 0.178, 8.328], [0.514, 9.245, 5.664], [6.644, 5.122, 7.271], [0.252, 3.848, 5.772], [9.777, 5.136, 6.01], [3.843, 0.663, 12.207], [2.183, 3.927, 12.356], [8.309, 4.967, 5.288], [0.882, 4.456, 21.287], [6.091, 8.309, 23.113], [6.092, 5.59, 22.929], [2.594, 6.845, 24.51], [2.593, 5.591, 22.929], [3.378, 5.841, 16.513], [9.594, 5.861, 20.83], [6.089, 1.589, 24.502], [5.488, 7.864, 15.788], [4.339, 0.296, 24.867], [4.319, 9.689, 21.181], [7.84, 9.427, 23.399], [0.841, 4.182, 23.416], [2.588, 3.064, 23.12], [2.579, 0.614, 20.791], [7.837, 2.737, 24.936], [9.588, 1.589, 24.504], [9.59, 3.068, 23.123], [7.762, 0.186, 17.087], [6.014, 5.78, 20.822], [7.875, 9.66, 21.198], [7.84, 7.991, 24.932], [2.584, 0.341, 22.915], [9.595, 5.596, 22.935], [9.587, 0.342, 22.916], [2.593, 8.311, 23.112], [7.874, 4.487, 21.252], [0.838, 2.736, 24.938], [6.089, 0.338, 22.914], [9.211, 2.272, 16.01], [4.34, 4.179, 23.409], [4.359, 3.116, 19.532], [2.457, 9.71, 19.369], [7.834, 3.868, 15.888], [4.342, 7.993, 24.931], [10.056, 5.533, 17.42], [7.933, 8.481, 19.248], [0.977, 3.242, 19.579], [7.92, 1.7, 20.992], [4.352, 4.446, 21.29], [6.091, 6.843, 24.511], [5.007, 0.538, 17.184], [1.021, 4.104, 17.479], [0.755, 7.014, 21.173], [7.837, 0.295, 24.871], [4.344, 5.548, 24.884], [7.724, 6.949, 20.54], [9.602, 9.627, 19.263], [2.573, 1.98, 19.276], [4.342, 9.428, 23.395], [4.376, 1.67, 21.002], [6.404, 5.353, 16.146], [7.842, 5.548, 24.889], [3.345, 8.431, 17.362], [9.592, 8.314, 23.121], [0.778, 9.692, 21.28], [9.565, 0.542, 20.789], [6.091, 3.064, 23.117], [0.849, 5.549, 24.892], [2.587, 1.589, 24.503], [9.291, 5.202, 15.669], [6.113, 0.486, 20.744], [0.849, 8.4, 19.685], [2.606, 3.532, 15.276], [0.842, 9.43, 23.397], [0.836, 0.295, 24.872], [9.594, 6.846, 24.517], [2.606, 5.846, 20.859], [7.84, 4.182, 23.414], [0.731, 1.73, 20.955], [4.338, 2.737, 24.932], [0.846, 7.992, 24.931], [6.217, 6.847, 16.93], [2.654, 4.472, 19.434], [2.451, 7.186, 19.359], [6.042, 4.433, 19.383], [6.449, 2.297, 15.687], [4.688, 8.824, 14.327], [3.898, 9.853, 13.132], [4.166, 8.454, 19.412], [2.756, 4.125, 16.729], [6.155, 1.931, 19.246], [4.029, 3.298, 17.466], [8.168, 4.099, 17.733], [2.608, 7.368, 16.347], [7.749, 7.504, 17.408], [7.743, 3.221, 19.564], [5.419, 6.92, 18.478], [9.796, 4.514, 19.381], [10.604, 0.168, 16.832], [9.552, 1.868, 18.885], [7.795, 2.186, 12.697], [6.121, 9.436, 19.315], [4.42, 7.009, 20.911], [9.354, 1.07, 17.199], [5.438, 7.903, 13.072], [6.244, 0.675, 16.207], [3.12, 8.055, 14.771], [0.958, 7.015, 16.755]]}, "run_times": ["melt and quench of 2 cells with the learned potential PET-MAD, 64 runs (171 atoms): 2,370 to 6,006 s each on 4 vCPUs (AMD EPYC, Intel Xeon).", "r²SCAN relaxation, 128 runs (171 atoms): 114 to 1,258 s each on 16 vCPUs (AMD EPYC, Intel Xeon).", "HSE06 single point, 3 runs (171 atoms): 1,173 to 1,382 s each on 16 vCPUs (Intel Xeon)."]}